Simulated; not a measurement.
{"formula": "Bi2ZnB2O7", "space_group": "Pba2", "property": "the elastic constants, and the bulk, shear and Young's moduli", "method": {"name": "small strains, starting from the crystal as relaxed in optB86b-vdW", "program": "VASP 6.6.1", "run_in": "optB86b-vdW", "as_run": ["VASP strained the relaxed crystal, in optB86b-vdW."], "in_general": "The cell is strained slightly along each independent direction, its atoms are relaxed, and the elastic constants are read from the stresses, in the ground state's own method and magnetic order. The moduli are Hill's means for a dense polycrystal at 0 K. They say how a perfect crystal gives at first, and nothing of when it yields or breaks. Our DFT code, VASP or ABINIT gives the forces and stresses, and our own scripts fit the constants to them. Outside our DFT code they also relax the atoms, and they correct VASP's stress for its cutoff."}, "notes": ["VASP strained the relaxed crystal, in optB86b-vdW."], "values": {"bulk_modulus_in_GPa": 103, "shear_modulus_in_GPa": 46, "Young's_modulus_in_GPa": 120}, "structure": {"cell": {"a": 10.849, "b": 10.98, "c": 4.923}, "sites": [["Bi", "4c", 0.0131, 0.1851, 0], ["Bi", "4c", 0.1783, 0.5285, -0.0029], ["Zn", "4c", 0.2409, 0.257, 0.5107], ["B", "4c", 0.014, 0.6279, 0.4538], ["B", "4c", 0.1162, 0.9782, 0.5008], ["O", "2a", 0, 0, 0.6264], ["O", "2b", 0, 0.5, 0.3597], ["O", "4c", 0.0194, 0.6397, 0.7506], ["O", "4c", 0.0879, 0.2981, 0.3293], ["O", "4c", 0.1291, 0.6742, 0.3109], ["O", "4c", 0.1343, 0.0173, 0.242], ["O", "4c", 0.1975, 0.9135, 0.6539], ["O", "4c", 0.1998, 0.172, 0.8427]], "relaxed_in": "optB86b-vdW", "starting_structure": "a measured one from the Crystallography Open Database"}, "notes_on_the_results": {"notes": ["Elastic constants in GPa (atoms relaxed under strains of about 1%, x along a and y in the plane of a and b): C₁₁ = 170, C₁₂ = 69.4, C₁₃ = 70.1, C₂₂ = 132, C₂₃ = 89.1, C₃₃ = 172, C₄₄ = 56.0, C₅₅ = 53.9, C₆₆ = 45.0.", "A polycrystal, by Hill's mean: bulk modulus 103 GPa, shear modulus 46.0 GPa, Young's modulus 120 GPa, Poisson's ratio 0.31."]}, "run_times": {"this_calculation": ["The learned potential PET-OMat, finite-difference Hessian to precondition DFT's relaxation, 7 runs (48 atoms): 19 to 40 s each on 4 vCPUs (AMD EPYC), summing to 4.2 min.", "VASP, optB86b-vdW relaxation in a fixed cell for the elastic constants, 7 runs (48 atoms, 32 k-points): from 14 min (2 steps) to 66 min (5 steps) on 32 vCPUs, summing to 3.8 h.", "Together these used 123 vCPU-hours."]}}